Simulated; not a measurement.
{"formula": "Zr6CoGa2", "space_group": "P-62m", "property": "phonon spectrum", "method": {"name": "harmonic phonons by finite displacements in r²SCAN", "program": "The DFT code for the forces and phonopy 4.13 for the interpolation, with our own scripts for the force constants and sums", "known_error": "In our tests on crystals that r²SCAN makes magnetic metals, the highest optical frequency at Γ, without any longitudinal shift, was typically 4% from the measured one and at worst 19% (12 crystals), but it gave a stable ferromagnet (hcp Co) a large imaginary mode in two programs."}, "notes": ["The force constants are from frozen waves at 6 distinct wavevectors, on a superlattice that is at least 13 Å across. The softest waves were calculated again with more k-points.", "The electrons are smeared by 0.15 eV, which weakens any anomaly that comes from the Fermi surface.", "The sums over the modes are given whether or not the crystal survives to each temperature, and leave out anharmonicity, thermal expansion, the electrons' part and the spins' part.", "The k-points can move a metal's low modes far: in our tests a denser mesh raised one by half in one metal, and made a large imaginary one real in another.", "The spectrum is that of this magnetic state, and weak moments that the real metal lacks could hide an instability.", "An instability that the Fermi surface causes between the calculated wavevectors could be missed, as could a weak one to a uniform strain.", "The Debye temperature is that of a Debye spectrum with the same mean frequency, and can lie far from the usual one, which rests on the sound waves.", "The dispersion's lines are in the reciprocal axes of the conventional cell, and run from Γ up to the wave that doubles the primitive cell. A point with * is interpolated, which is least sure for the lowest branches, and can make a real mode imaginary.", "The remaining notes are on the crystal's structure and ground state.", "r²SCAN puts the magnetic metals Cr, Fe and Co too low in energy beside many of their compounds, so one that has been made can seem unstable, most of all where that element is among its competing phases."], "caution": "Some of these results are doubtful; see the notes after them.", "values": {"has_imaginary_modes": false, "highest_frequency_cm-1": 229, "optical_frequencies_at_gamma_cm-1": [104, 104, 111, 116, 116, 119, 122, 122, 125, 134, 138, 138, 164, 172, 173, 173, 180, 180, 190, 190, 197, 209, 216, 216], "frequencies_at_zone_boundary_cm-1": {"A": [19, 51, 51, 87, 90, 101, 101, 124, 124, 132, 137, 137, 152, 152, 156, 156, 161, 163, 170, 173, 173, 174, 174, 185, 185, 193, 229], "L": [47, 65, 82, 82, 90, 96, 113, 116, 117, 129, 138, 143, 146, 147, 153, 160, 165, 166, 167, 174, 179, 182, 183, 184, 185, 191, 223], "M": [64, 69, 70, 71, 105, 107, 111, 115, 115, 119, 121, 128, 140, 141, 146, 153, 158, 169, 174, 178, 182, 184, 191, 207, 211, 213, 220]}, "dispersion_cm-1": {"(ζ, 0, 0)": {"ζ = 0": [0, 0, 0, 104, 104, 111, 116, 116, 119, 122, 122, 125, 134, 138, 138, 164, 172, 173, 173, 180, 180, 190, 190, 197, 209, 216, 216], "ζ = 1/4*": [35, 36, 63, 94, 97, 104, 112, 113, 116, 122, 124, 130, 140, 140, 146, 156, 162, 172, 174, 180, 184, 186, 191, 198, 210, 216, 218], "ζ = 1/2": [64, 69, 70, 71, 105, 107, 111, 115, 115, 119, 121, 128, 140, 141, 146, 153, 158, 169, 174, 178, 182, 184, 191, 207, 211, 213, 220]}, "(ζ, ζ, 0)": {"ζ = 0": [0, 0, 0, 104, 104, 111, 116, 116, 119, 122, 122, 125, 134, 138, 138, 164, 172, 173, 173, 180, 180, 190, 190, 197, 209, 216, 216], "ζ = 1/3*": [76, 79, 79, 79, 81, 81, 118, 118, 126, 126, 127, 127, 130, 140, 150, 156, 156, 165, 169, 169, 185, 185, 202, 207, 207, 212, 221], "ζ = 1/2": [64, 69, 70, 71, 105, 107, 111, 115, 115, 119, 121, 128, 140, 141, 146, 153, 158, 169, 174, 178, 182, 184, 191, 207, 211, 213, 220]}, "(0, 0, ζ)": {"ζ = 0": [0, 0, 0, 104, 104, 111, 116, 116, 119, 122, 122, 125, 134, 138, 138, 164, 172, 173, 173, 180, 180, 190, 190, 197, 209, 216, 216], "ζ = 1/4": [70, 70, 81, 96, 107, 107, 108, 121, 121, 125, 125, 136, 144, 144, 145, 167, 171, 171, 180, 180, 180, 183, 195, 195, 204, 204, 225], "ζ = 1/2": [19, 51, 51, 87, 90, 101, 101, 124, 124, 132, 137, 137, 152, 152, 156, 156, 161, 163, 170, 173, 173, 174, 174, 185, 185, 193, 229]}}, "density_of_states": {"bin_width_cm-1": 20, "percent_of_modes": [0, 1, 3, 6, 8, 13, 14, 14, 17, 15, 6, 3]}, "mean_frequency_cm-1": 144, "mean_frequency_by_element_cm-1": {"Zr": 140, "Co": 160, "Ga": 148}, "debye_temperature_of_the_mean_frequency_K": 276, "widest_gap_cm-1": 0, "zero_point_energy_meV_per_atom": 26.8, "vibrational_free_energy_meV_per_atom": {"50 K": 26, "100 K": 22, "200 K": 1, "298 K": -31, "600 K": -173, "1000 K": -421}, "vibrational_entropy_J_per_K_mol_atoms": {"50 K": 3.5, "100 K": 12.4, "200 K": 26.7, "298 K": 36.0, "600 K": 53.0, "1000 K": 65.7}, "isochoric_heat_capacity_J_per_K_mol_atoms": {"50 K": 8.0, "100 K": 17.5, "200 K": 22.7, "298 K": 23.9, "600 K": 24.7, "1000 K": 24.8}, "isochoric_specific_heat_at_298_K_J_per_g_K": 0.288, "mean_on_site_force_constant_N_per_m": {"Zr": 114, "Co": 96, "Ga": 100}, "rms_displacement_along_one_axis_at_298_K_Å": {"Zr": 0.08, "Co": 0.086, "Ga": 0.093}, "rms_displacement_along_one_axis_at_0_K_Å": {"Zr": 0.039, "Co": 0.045, "Ga": 0.044}, "rms_displacement_by_axis_at_298_K_Å": {"Zr": {"c": 0.085, "perpendicular to c": 0.077}, "Co": {"c": 0.088, "perpendicular to c": 0.086}, "Ga": {"c": 0.115, "perpendicular to c": 0.08}}}, "structure": {"cell": {"a": 7.83, "c": 3.362}, "sites": [["Zr", "3f", 0.4049, 0, 0], ["Zr", "3g", 0.7523, 0, 0.5], ["Co", "1a", 0, 0, 0], ["Ga", "2d", "1/3", "2/3", 0.5]], "relaxed_in": "r²SCAN", "starting_structure": "a calculated one from the Materials Project"}, "ground_state": {"method": "r²SCAN", "program": "dft", "energy_above_hull_meV_per_atom": 11, "magnetic_order": "ferromagnetic", "kind_of_order_is_decided_in_this_method": false}, "notes_on_the_results": {"notes": ["Those differ slightly, which adds to the error of any difference between the runs, and can by itself fail a check.", "The zone's boundary is listed only where a wave doubles the cell. The softest mode there has 56% of its kinetic energy on Ga and 44% on Zr. Ga moves furthest.", "The spectrum has no gap wider than 6 cm⁻¹.", "The forces are those of its calculated ferromagnetic order at 0 K.", "The remaining notes are on the crystal's structure and ground state.", "The magnetic order is undecided, since the lowest states are too close to rank with confidence. DFT often gives a metal weak moments that the real one lacks, so this one's may not be real."]}, "run_times": {"this_property": ["r²SCAN single point, 30 runs (spin-polarised): from 52 s (9 atoms, 768 k-points) to 17 min (18 atoms, 384 k-points) on 16 vCPUs, summing to 4.1 h.", "r²SCAN single point, 3 runs (18 atoms, 1,200 k-points, spin-polarised): 11 to 15 min each on 32 vCPUs (Intel Xeon), summing to 38 min.", "r²SCAN single point, 11 runs (36 atoms, 192 k-points, spin-polarised): 1.8 to 3.6 h each on 16 vCPUs (Intel Xeon), summing to 27 h.", "phonopy, phonon spectrum and thermal properties from given force constants (9 atoms): 1 s on 4 vCPUs (AMD EPYC).", "phonopy, phonon density of states from given force constants (9 atoms): 2 s on 4 vCPUs (AMD EPYC).", "phonopy, phonon dispersion from given force constants (9 atoms): 2 s on 4 vCPUs (AMD EPYC).", "Together these used 517 vCPU-hours."]}}